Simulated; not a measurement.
{"formula": "Gd3InS6", "space_group": "Pnnm", "property": "magnetic ground state among collinear orders", "method": {"name": "r²SCAN", "program": "dft", "known_error": "On compounds whose moments are Gd's in our tests, it told rightly whether a magnet has a net moment or is an antiferromagnet in 74 of 88, and gave a net moment to 14 of the 68 antiferromagnets. Its competing phases and elements may have used any of our builds. Put on one zero, their energies agreed within 0.13 meV per atom in nine of ten, but about one magnetic run in fifty ended in another state."}, "notes": ["The moments are spins alone, and a site's is that within a sphere whose radius is about 0.4 of its atom's shortest bond.", "A label such as Gd1 counts that element's sites, in the structure's order.", "The gap in r²SCAN is typically 20 to 30% too narrow, by our tests."], "caution": "Some of these results are doubtful; see the notes after them.", "structure": {"cell": {"a": 13.612, "b": 16.55, "c": 3.884}, "sites": [["Gd", "4g", 0.2481, 0.1068, 0], ["Gd", "4g", 0.311, 0.8541, 0], ["Gd", "4g", 0.4602, 0.2764, 0], ["In", "2a", 0, 0, 0], ["In", "2c", 0, 0.5, 0], ["S", "4g", 0.1116, 0.2535, 0], ["S", "4g", 0.1122, 0.8837, 0], ["S", "4g", 0.1823, 0.713, 0], ["S", "4g", 0.1908, 0.4798, 0], ["S", "4g", 0.4048, 0.585, 0], ["S", "4g", 0.4799, 0.1042, 0]], "relaxed_in": "r²SCAN", "starting_structure": "a calculated one from the Materials Project"}, "values": {"magnetic_order": "antiferromagnetic", "kind_of_order_is_decided_in_this_method": true, "net_moment_μB_per_formula_unit": 0.0, "site_moments_μB": {"Gd1": [6.98, -6.98], "Gd2": [6.97, -6.97], "Gd3": [6.99, -6.99], "S2": [0.04, -0.04]}, "list_of_orders": [{"order": "the ground state's order (spins opposed in all of the Gd2–Gd3 pairs at 3.79 Å, all of the Gd1–Gd3 pairs at 4.03 Å, none of the Gd2–Gd3 pairs at 4.37 Å, all at 5.43 Å, all of the Gd1–Gd3 pairs at 5.59 Å and all of the Gd1–Gd2 pairs at 5.77 Å)", "energy_meV_per_magnetic_atom": -2.3}, {"order": "spins opposed in none of the Gd2–Gd3 pairs at 3.79 Å, all of the Gd1–Gd3 pairs at 4.03 Å, all of the Gd2–Gd3 pairs at 4.37 Å, none at 5.43 Å, all of the Gd1–Gd3 pairs at 5.59 Å and all of the Gd1–Gd2 pairs at 5.77 Å", "energy_meV_per_magnetic_atom": -1.8}, {"order": "spins opposed in all of the Gd2–Gd3 pairs at 3.79 Å, all of the Gd1–Gd3 pairs at 4.03 Å, all of the Gd2–Gd3 pairs at 4.37 Å, all at 5.43 Å, all of the Gd1–Gd3 pairs at 5.59 Å and all of the Gd1–Gd2 pairs at 5.77 Å", "energy_meV_per_magnetic_atom": -1.8}, {"order": "parallel spins", "energy_meV_per_magnetic_atom": 0}]}, "ground_state": {"method": "r²SCAN", "program": "dft", "energy_above_hull_meV_per_atom": 0}, "notes_on_the_results": {"notes": ["By their coarse meshes of k-points, the list's energies can be several meV off.", "Spins are opposed in all of the Gd2–Gd3 pairs at 3.79 Å and in none of the Gd1–Gd1 pairs at 3.88 Å. The pairs that S bridges at over 140° are Gd–S–Gd at 5.43 to 5.77 Å (148 to 164°), all opposed; and Gd–S–Gd at 6.04 Å (166°), all parallel.", "This is the lowest state found from 58 collinear starts. The list's distances and energies, per Gd, are from rougher runs with fewer k-points, on the structure relaxed from parallel spins. With the full k-points, and relaxed only where that promised a gain, this state lies 2.3 meV per Gd below parallel spins. Relaxing this order promised next to no gain, so its structure is the one to which the parallel start relaxed. The list leaves out further states, from −1.6 up."]}}